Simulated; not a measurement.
{"property": "how strain changes a hop's barrier", "host": "zircon-type ZrSiO4", "formula": "ZrSiO4", "defect": "an interstitial Ge", "symbol": "Ge_i", "method": "Plane-wave PAW DFT, in a supercell of 180 sites with one k-point away from Γ, Gaussian smearing of 0.01 eV and no symmetry, at 0 K and without vibrations, dispersion or spin–orbit coupling. The starts are the lowest form and the highest saddle of the lowest path for long-range travel that a search with elastic bands had found in r²SCAN, without strain and with an older build. r²SCAN relaxed the atoms to 0.005 eV/Å without strain, and to 0.01 at each strain of the series. The saddle, to twice those forces, came from a minimum-mode search that tested its curvature and order once but not its ends, and was mostly followed by relaxations across that mode and our own Newton steps along it. HSE06 and PBEsol each moved the atoms again, without strain. Each method has its own lattice and elastic constants, and its cutoff's middle is 570 eV in r²SCAN, 510 eV in HSE06 and 510 eV in PBEsol. Each relaxed cell was searched for lower electronic states. A strained one starts from the unstrained structure and magnetic order, so another form may come lower under strain. Dipoles come from the stress less the perfect supercell's, averaged over the defect's own symmetry. Charged formation energies have Kumagai and Oba's correction, with r²SCAN's static permittivity and its slope in the strain. Their dipoles take the band edge's own slope, in place of the program's estimated offset. A barrier is a plain difference of energies.", "known_error": "This kind missed its check against measurements. The main methods missed five measured migration volumes, all small, by 93% of their mean size on average. Only one was in a host with a gap, germanium, where r²SCAN has the right sign but over twice the size. No saddle's anisotropy was checked. A migration volume can depend on the supercell's size, mostly in oxides and Ge. In r²SCAN a larger supercell changed 13 of 77 migration volumes by over 10% and 0.5 Å³, with a median of 19% among those. Ten of them were among the 32 in oxides, and two among the five in Ge.", "definitions": "Strain and stress are positive in tension. The conventional cell's a lies along x and its b in the plane of x and y, and tensors are listed as xx, yy, zz, yz, xz and xy. The elastic dipole is minus the formation energy's slope in the strain, with the atoms' chemical potentials fixed. The relaxation volume is that energy's slope in the pressure, where 1 Å³ is 6.24 meV/GPa. It's the crystal's change of volume at a fixed number of sites. An atom's listed neighbours are only its nearest, and may leave out bonds that are over about a tenth longer. A charged defect's values depend on where its electrons go, and have the Fermi level tied to the valence band's top unless they name the conduction band. Where a strain splits either edge, dipoles and slopes take its mean. The barrier is the saddle's energy over the lowest form's, which needn't lie beside it, and leaves out the defect's formation. The migration dipole is the saddle's less the mean over the lowest form's orientations, and a positive migration volume means that pressure raises the barrier. Under biaxial strain the crystal is a film on the named plane with a free face, and under uniaxial stress a bar along the named direction with free sides, both by linear elasticity. Slopes are for the printed orientation under each equivalent plane or direction. The series takes at each sign the one that lowers the energy most, as if the defect could turn, and does so for the form and the saddle separately, so it gives the easiest copy of this hop, which needn't be enough for long-range travel. The barrier's slopes hold only while a strain splits the lowest form's orientations by less than kT.", "notes": ["In the search its energy depended noticeably on the supercell's size.", "Another saddle on the path lay within 0.15 eV of this one, and could become the highest under strain.", "This charge needn't be the stable one at a given Fermi level.", "Without strain, one such path runs only along one line, or any equivalent one, and the search found none as low that spreads further.", "In r²SCAN the correction for the charge's images gives +4 Å³ of the relaxation volume of the saddle, which is less sure for that."], "host_crystal": {"space_group": "I4_1/amd", "a_b_c_Å": {"r²SCAN": [6.623, 6.623, 5.988], "HSE06": [6.616, 6.616, 5.966], "PBEsol": [6.616, 6.616, 5.976]}, "volume_per_atom_Å3": {"r²SCAN": 10.94, "HSE06": 10.88, "PBEsol": 10.9}, "bulk_modulus_GPa": {"r²SCAN": 223, "HSE06": 223, "PBEsol": 217}, "elastic_constants_in_r²SCAN_GPa": {"C11": 417, "C12": 66, "C13": 154, "C33": 480, "C44": 110, "C66": 49}, "band_gap_eV": {"r²SCAN": 5.24, "HSE06": 6.49, "PBEsol": 4.7}, "gap_under_pressure_meV_per_GPa": {"r²SCAN": 27.6, "HSE06": 27.5, "PBEsol": 25.8}}, "lowest_form": {"charge": 4, "net_spin_μB": 0, "structure_in_r²SCAN": {"point_group_within_0.1_Å": "2", "in_words": "One Ge lies between the sites, with 4 O at 1.70 to 1.83 Å. One Si lies between the sites, with 4 O at 1.59 to 1.69 Å. A site of Si, which in the perfect crystal has 4 neighbours at a mean 1.62 Å, is empty, with 4 O at 1.73 to 1.78 Å from its middle. The host's other largest moves are O by 0.44 Å, O by 0.43 Å, O by 0.35 Å and O by 0.34 Å.", "nearest_atoms_Å": ["Ge 1.23 1.24 0.00", "Si -1.25 -1.26 0.00", "O -0.15 -1.26 1.15", "O -1.26 -0.16 -1.15", "O -1.19 -2.87 -0.52", "O -2.86 -1.20 0.52", "O 0.04 1.33 1.20", "O 1.32 0.05 -1.20", "O 2.99 1.23 0.51", "O 1.22 3.00 -0.50"]}, "Bader_charges_and_volumes_in_r²SCAN": "Ge +2.46 e and 7.3 Å³; Si +3.31 e and 2.8 Å³; the perfect host's O -1.52 e and 13.3 Å³; the perfect host's Si +3.32 e and 2.8 Å³; the perfect host's Zr +2.77 e and 9.6 Å³", "elastic_dipole_eV": {"r²SCAN": [21.8, 21.8, 26.7, 0.5, -0.5, -1.5], "HSE06": [21.5, 21.5, 28.7, 0.6, -0.6, -1.4], "PBEsol": [19.6, 19.6, 27.1, 0.5, -0.5, -1.7]}, "relaxation_volume_Å3": {"r²SCAN": 16.4, "HSE06": 16.5, "PBEsol": 15.7}, "relaxation_volume_with_the_Fermi_level_at_the_conduction_band_Å3": {"r²SCAN": 34.1, "HSE06": 34.1, "PBEsol": 32.2}}, "saddle": {"charge": 4, "net_spin_μB": 0, "structure_in_r²SCAN": {"point_group_within_0.1_Å": "1", "in_words": "One Ge lies between the sites, with 6 O at 1.78 to 1.95 Å. The host's other largest moves are O by 0.84 Å, O by 0.49 Å, O by 0.47 Å and Si by 0.41 Å.", "nearest_atoms_Å": ["Ge 0.00 0.00 0.00", "O -0.29 -1.73 0.33", "O -0.24 1.82 -0.29", "O -1.22 -0.26 -1.42", "O 1.54 -0.36 -1.11", "O 1.52 0.41 1.13", "O -1.29 0.39 1.41", "Si -1.81 -1.74 -0.94", "O -3.13 -1.51 -2.59"]}, "Bader_charges_and_volumes_in_r²SCAN": "Ge +2.52 e and 5.9 Å³", "elastic_dipole_eV": {"r²SCAN": [11.6, 26.4, 18.1, -0.1, -0.8, -1.2], "HSE06": [11.0, 26.3, 19.9, 0.0, -0.7, -1.2], "PBEsol": [10.4, 24.1, 19.5, 0.7, -0.9, -1.2]}, "relaxation_volume_Å3": {"r²SCAN": 13.5, "HSE06": 13.6, "PBEsol": 13.1}, "relaxation_volume_with_the_Fermi_level_at_the_conduction_band_Å3": {"r²SCAN": 31.2, "HSE06": 31.2, "PBEsol": 29.7}}, "hop": {"largest_moves_between_its_ends": "Si by (0.6, -0.1, 0.5) Å", "barrier_eV": {"r²SCAN": 1.18, "HSE06": 1.16, "PBEsol": 0.99}, "migration_dipole_eV": {"r²SCAN": [-10.3, 4.5, -8.6, -0.1, -0.8, -1.2], "HSE06": [-10.5, 4.8, -8.9, 0.0, -0.7, -1.2], "PBEsol": [-9.3, 4.5, -7.6, 0.7, -0.9, -1.2]}, "migration_volume_Å3": {"r²SCAN": -2.9, "HSE06": -2.9, "PBEsol": -2.6}, "slopes_of_the_barrier": {"meV_per_%_of_biaxial_strain": {"(0 0 1)": {"r²SCAN": 2, "HSE06": 1, "PBEsol": -1}}, "meV_per_%_of_strain_under_uniaxial_stress": {"[1 0 0]": {"r²SCAN": 78, "HSE06": 80, "PBEsol": 72}, "[0 1 0]": {"r²SCAN": -76, "HSE06": -79, "PBEsol": -73}}}, "classical_rates_with_an_assumed_prefactor_of_1e13_per_s": {"at_400_°C": {"log10_of_hops_per_s": {"r²SCAN": 4.2, "HSE06": 4.3, "PBEsol": 5.6}, "factor_at_1_GPa_of_pressure": {"r²SCAN": 1.4, "HSE06": 1.4, "PBEsol": 1.3}, "range_of_the_methods_in_decades": 1.4}}}, "agreement_of_the_methods": "Each of the defect's volumes and slopes has 3 methods. Of the 7 that aren't close to zero, they agree on every sign, and their range is a median 6% of the largest size.", "series_in_r²SCAN": {"hydrostatic_pressure": {"volume_change_%": [-1.5, 0.0, 1.5], "pressure_GPa": [3.48, 0.0, -3.21], "lowest_form": {"mean_distance_from_Ge_to_its_4_nearest_O_Å": [1.761, 1.763, 1.766]}, "saddle": {"mean_distance_from_Ge_to_its_6_nearest_O_Å": [1.886, 1.891, 1.896]}, "barrier_eV": [1.119, 1.18, 1.241]}, "biaxial_strain_on_(0 0 1)": {"strain_%": [-2.0, -1.0, 0.0, 1.0, 2.0], "stress_GPa": [-8.51, -4.05, 0.0, 3.64, 6.89], "volume_change_per_unit_strain": 1.36, "lowest_form": {"mean_distance_from_Ge_to_its_4_nearest_O_Å": [1.759, 1.761, 1.763, 1.765, 1.766]}, "saddle": {"mean_distance_from_Ge_to_its_6_nearest_O_Å": [1.879, 1.886, 1.891, 1.897, 1.902]}, "barrier_eV": [1.171, 1.177, 1.18, 1.18, 1.175]}, "uniaxial_stress_along_[1 0 0]_unless_another_is_named": {"strain_%": [-1.0, 0.0, 1.0], "stress_GPa": [-3.81, 0.0, 3.53], "volume_change_per_unit_strain": 0.65, "lowest_form": {"mean_distance_from_Ge_to_its_4_nearest_O_Å": [1.762, 1.763, 1.764]}, "saddle": {"direction": ["[1 0 0]", null, "[0 1 0]"], "mean_distance_from_Ge_to_its_6_nearest_O_Å": [1.887, 1.891, 1.893]}, "barrier_eV": [1.104, 1.18, 1.097]}}, "run_times": ["r²SCAN relaxation and search for lower states of the perfect supercell, in the DFT code (180 atoms): 416 s on 8 vCPUs (AMD EPYC).", "r²SCAN relaxation and search for lower states, in the DFT code (181 atoms): 384 s on 8 vCPUs (AMD EPYC 9755).", "r²SCAN relaxations and searches for lower states under strain of the perfect supercell, in the DFT code, 4 runs (180 atoms): 612 to 976 s each on 8 vCPUs (AMD EPYC).", "r²SCAN relaxations and searches for lower states under strain, in the DFT code (181 atoms): 3,043 s on 8 vCPUs (AMD EPYC 9755).", "r²SCAN saddle search and search for lower states, in the DFT code (181 atoms): 1,399 s on 8 vCPUs (AMD EPYC 9755).", "r²SCAN saddle searches and searches for lower states under strain, in the DFT code (181 atoms): 2,543 s on 8 vCPUs (AMD EPYC 9755).", "HSE06 relaxation and search for lower states of the perfect supercell, in the DFT code (180 atoms): 40 s on one H100.", "HSE06 relaxation and search for lower states, in the DFT code (181 atoms): 39 s on one H100.", "HSE06 saddle search and search for lower states, in the DFT code (181 atoms): 50 s on one H100.", "PBEsol relaxation and search for lower states of the perfect supercell, in the DFT code (180 atoms): 130 s on 8 vCPUs (AMD EPYC).", "PBEsol relaxation and search for lower states, in the DFT code (181 atoms): 168 s on 8 vCPUs (AMD EPYC 9755).", "PBEsol saddle search and search for lower states, in the DFT code (181 atoms): 215 s on 8 vCPUs (AMD EPYC 9755)."]}